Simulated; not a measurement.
{"formula": "V4GaAl", "space_group": "P4/mmm", "property": "orbital make-up of the electronic states", "method": {"name": "r²SCAN, with Löwdin's projections of the states", "program": "our DFT code", "known_error": "In our tests on 61 crystals, our DFT code and VASP agreed within 0.05 eV on a centre and 1 point on a share nine times in ten, but another choice of orbitals often changes a share by 10 to 60% of itself, and typically moves a centre by 0.1 eV, or by 0.3 for an early metal's d and 0.7 for a metal's p."}, "notes": ["Our DFT code projects the states on free atoms' orbitals, made orthogonal by Löwdin's method, and our own script averages over energy, so counts and shares are approximate.", "A shell's centre is the mean energy of the middle 80% of its filled states, over all its element's atoms, and its marks are the means around their 10% and 90% points. Its count includes its share of the bonds, so a formally empty shell has one too.", "Energies are from the Fermi level, and states are counted down to −17 eV. A shell may have gaps between its marks, so its centre is a mean and needn't be a level. Weight in a distant band can pull a mark far out, and the centre too.", "Densities of states are of both spins, and are converged to about 5%, except beside narrow peaks and in dips. Those at the Fermi level are averaged over about 0.1 eV, so beside a steep edge they take in its tail.", "The rest of the states lies in shells that aren't named, such as most elements' outer s, or in no orbital, as between the atoms. Most metals' empty p shells aren't projected on, so their neighbours' counts and shares take in part of that weight."], "caution": "The crystal's structure or ground state is in some doubt; see the notes after the results.", "structure": {"cell": {"a": 3.138, "c": 8.552}, "sites": [["V", "2g", 0, 0, 0.319], ["V", "2h", 0.5, 0.5, 0.175], ["Ga", "1a", 0, 0, 0], ["Al", "1d", 0.5, 0.5, 0.5]], "relaxed_in": "r²SCAN", "starting_structure": "a calculated one from the Open Quantum Materials Database"}, "values": {"filled_shells": {"V 3d": {"electrons_per_atom": 4.0, "centre_eV": -1.31, "lower_mark_eV": -3.3, "upper_mark_eV": -0.3}, "Ga 4s": {"electrons_per_atom": 1.2, "centre_eV": -6.86, "lower_mark_eV": -8.9, "upper_mark_eV": -3.5}, "Ga 4p": {"electrons_per_atom": 2.5, "centre_eV": -2.84, "lower_mark_eV": -6.3, "upper_mark_eV": -0.7}, "Al 3p": {"electrons_per_atom": 2.5, "centre_eV": -2.73, "lower_mark_eV": -5.8, "upper_mark_eV": -0.7}}, "states_at_the_fermi_level_per_eV_per_atom": 1.05, "mean_states_per_eV_per_atom_in_ranges_from_the_fermi_level": {"−1.5 to 0 eV": 1.32, "−0.3 to 0 eV": 1.18, "0 to 0.3 eV": 0.82, "0 to 1.5 eV": 0.64}, "shares_at_the_fermi_level_percent": {"V 3d": 90, "Ga 4p": 3, "Al 3p": 2, "the rest": 5}, "states_at_the_fermi_level_per_eV_per_atom_of_its_element": {"V 3d": 1.42, "Ga 4s": 0.028, "Ga 4p": 0.16, "Al 3p": 0.13}}, "ground_state": {"method": "r²SCAN", "program": "our DFT code", "energy_above_hull_meV_per_atom": 65, "magnetic_order": "antiferromagnetic"}, "notes_on_the_results": {"notes": ["Within 1.5 eV of the Fermi level the density of states, per eV and atom and averaged over about 0.1 eV, is highest (1.70) at −0.65 eV. It stays above half of that from −1.63 to +0.13 eV, which reaches beyond those 1.5 eV. Within 1.5 eV of the Fermi level it is lowest (0.15) at +0.60 eV.", "The remaining notes are on the crystal's structure and ground state.", "DFT often gives a metal weak moments that the real one lacks, so this one's may not be real."]}, "run_times": {"this_property": ["Our DFT code, r²SCAN single point with density of states (6 atoms, 484 k-points, 3,528-point k-mesh for the density of states, spin-polarised): 40 s on 16 vCPUs (AMD EPYC)."]}}